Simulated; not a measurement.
{"formula": "Fe2RuSi", "space_group": "F-43m", "property": "plasma frequency and Fermi velocity", "method": {"name": "r²SCAN", "program": "The DFT code and BoltzTraP2 26.3.1", "known_error": "In our tests on 28 metals, its plasma frequencies missed the measured ones by 13% in the median and were mostly too high, most of all in the magnets Fe and FeSn, at 1.7 and 2.6 times the measured."}, "notes": ["BoltzTraP2 interpolated the bands from 145 irreducible k-points. The sums over the Fermi surface are at 300 K, without spin–orbit coupling. The plasma frequency is Drude's, unscreened. All electrons are taken to have one mean free path λ, which isn't calculated. Correlations that make electrons heavier are left out.", "These are the figures of the magnetic order that is given, and can change much with that order.", "The remaining notes are on the crystal's structure and ground state.", "r²SCAN puts the magnetic metals Cr, Fe and Co too low in energy beside many of their compounds, so one that has been made can seem unstable, most of all where that element is among its competing phases.", "r²SCAN can give a metal moments that are too large, or that the real one lacks, and can choose the wrong order."], "structure": {"cell": {"a": 5.763}, "sites": [["Fe", "4a", 0, 0, 0], ["Fe", "4c", 0.25, 0.25, 0.25], ["Ru", "4b", 0.5, 0.5, 0.5], ["Si", "4d", 0.75, 0.75, 0.75]], "relaxed_in": "r²SCAN", "starting_structure": "a calculated one from the Open Quantum Materials Database"}, "values": {"plasma_frequency_eV": 4.73, "rms_fermi_velocity_1e5_m_per_s": 4.73, "resistivity_times_mean_free_path_1e-16_ohm_m2": 11.5, "spin_polarisation_of_current_percent": 24}, "ground_state": {"method": "r²SCAN", "program": "dft", "energy_above_hull_meV_per_atom": 33, "magnetic_order": "ferromagnetic"}, "notes_on_the_results": {"notes": ["The mean plasma frequency is 3.73 eV for the majority spin and 2.91 eV for the minority spin, which add in squares. In these sums the two spins have 0.13 and 0.33 states per eV and atom, with root-mean-square velocities of 7.13 and 3.42 × 10⁵ m/s. With one relaxation time, the current's spin polarisation is 24%, in favour of the majority spin."]}, "run_times": {"this_property": ["r²SCAN single point with band energies, 3 runs (4 atoms, 16×16×16 k-mesh, spin-polarised): from 18 s (bands at 72 k-points) to 32 s (bands at 320 k-points) on 4 vCPUs (AMD EPYC), summing to 72 s.", "BoltzTraP2, band interpolation and Boltzmann transport, 2 runs (4 atoms, 7 bands): 17 s (72 irreducible k-points) and 18 s (145 irreducible k-points) on 4 vCPUs (AMD EPYC).", "Together these used 7.1 vCPU-minutes."]}}